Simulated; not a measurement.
{"title": "Co-reactant's ligand exchange, on α-cristobalite SiO₂(101) with 4.9 single silanols per nm²: first Si₂Cl₆ binds at O–H and loses Cl as HCl; and in this step H₂O replaces the grafted group's Cl with OH, releasing HCl, helped by one NMe₃ from the gas, which leaves bound to the hydrogen halide", "sort": "co-reactant's ligand exchange", "process": "Steps of this sort occur in a co-reactant's half-cycle of atomic layer deposition. These molecules and this surface are one of many combinations that were calculated for comparison, and need not be a working process.", "equation": "O–Si(SiCl₃)Cl₂* + H₂O + NMe₃ → O–Si(SiCl₃)Cl(OH)* + NMe₃·HCl", "notation": "A star marks what is bound to the surface. The atoms before a grafted atom count the surface's hydrogens that its ligands have taken, and it may be bonded to more. SiCl₃ is trichlorosilyl. Energies from the gas include the helping molecule's own adsorption.", "surface": "α-cristobalite SiO₂(101) with 4.9 single silanols per nm², carrying the product of O–H* + Si₂Cl₆ → O–Si(SiCl₃)Cl₂* + HCl. Its Si atom is bonded to one O of the face's own", "molecules": ["Si₂Cl₆, hexachlorodisilane (HCDS)", "H₂O, water", "NMe₃, trimethylamine"], "series": [{"series": "on α-cristobalite SiO₂(101) with 4.9 single silanols per nm²: first a precursor of Si binds at O–H and loses Cl as HCl; and in this step H₂O replaces the grafted group's Cl with OH, releasing HCl, helped by one NMe₃ from the gas, which leaves bound to the hydrogen halide", "what_changes": "the rest of the precursor", "here": "Si₂Cl₆"}, {"series": "on α-cristobalite SiO₂(101) with 4.9 single silanols per nm²: first Si₂Cl₆ binds at O–H and loses Cl as HCl; and in this step H₂O replaces the grafted group's Cl with OH, releasing HCl, with or without a helper, whose own adsorption counts in energies from the gas", "what_changes": "the helping molecule", "here": "one NMe₃ from the gas, which leaves bound to the hydrogen halide"}], "method": {"slab": "The slab was cut from the bulk crystal, with two sheets of tetrahedra. Its lowest layers are held at the bulk's places, and their cut bonds are capped with H. Its top was annealed with the learned potential PET-MAD-S 1.6, and r²SCAN+rVV10 then chose among several forms. The cell has r²SCAN+rVV10's own lattice constants. For this record DFT relaxed all but the 40 held atoms of the slab's 118 (Si₃₄H₁₅O₆₄Cl₅), in a periodic cell of 12.86 by 12.86 Å at 99° (1.63 nm²) that is 27.5 Å high. Any DFT that went into making the slab beforehand, as for its lattice constants, was done in our DFT code, another plane-wave PAW code.", "dft": "Plane-wave PAW DFT in VASP 6.6.1, with a cutoff of 500 eV, the Γ point alone, Gaussian smearing of 0.01 eV and a dipole correction. Each gas is one molecule in a box, at the same cutoff. The PAW datasets are VASP's C_GW_new, Cl_h, H_GW, N_GW_new, O_GW_new and Si, whose projectors are applied in real space on slabs. Structures were converged on r²SCAN+rVV10's own forces, to 0.03 eV/Å unless a doubt says otherwise, by our optimiser, in which a learned potential only chooses the next point. Each energy is then a single point from a fresh start, with its total moment held at a whole number. Where a closed shell on a slab had orbitals that polarise easily, or a narrow gap, a start with opposed moments was tried too, and a triplet if that won, if the gap was narrow or, in r²SCAN+rVV10, if one atom had filled and empty levels close together. A molecule with a small gap was tried at other total moments. Other methods began from r²SCAN+rVV10's moments, and on a slab kept an open shell's total. The lowest state is given, and that search can miss a lower one. The values in HSE06-D3(BJ), rev-vdW-DF2 and RPBE are such single points on r²SCAN+rVV10's structures, and not those methods' own minima or saddles. RPBE has no dispersion term, so can put a state that dispersion binds, as it does a large adsorbed molecule, far too high. Short launches in RPBE start each run, seed its spins, and print the charges of r²SCAN+rVV10's orbitals, which they then hold still. Their energies and forces, of which VASP can warn, aren't used.", "search": "Paths were searched with the potential PET-MAD (PET-MAD-S 1.6, learned from r²SCAN without spin), with D3(BJ) added. From 2 choices of reacting atoms it relaxed 224 poses with the bonds half made, tried to climb from 32 of them to saddles, and drove the bonds from 20 other starts, and found 15 paths, repeats included. A second learned potential made 187 further searches for saddles and relaxed 200 poses of the adsorbed gas. The path that is given began as the second potential's proposal. 5 of the lowest paths were then tried in DFT. The record gives one that runs downhill from the gas if there is one, and otherwise the lowest, preferring those without side reactions. Each saddle has a negative curvature in DFT, and was followed down on both sides. A lower path, or another reaction altogether, may exist. Any barrier between the gas and the path's start wasn't searched for in DFT.", "clusters": "A value “on a cluster” is the slab's in HSE06-D3(BJ), plus the named method's less HSE06-D3(BJ)'s on C3H15Cl2NO2Si2, which is cut from each structure around the reacting atoms, with H on its 4 cut bonds. A gas is its own cluster. Those runs are PySCF's, all-electron and scalar-relativistic (X2C), with density fitting and no counterpoise correction. The functionals are in x2c-TZVPPall with added diffuse functions, and the VV10 and rVV10 terms are evaluated on densities that were converged without them. CCSD(T) is on restricted Hartree–Fock orbitals in x2c-TZVPPall, with a frozen core, and without the empty natural orbitals that MP2 and HSE06 hardly fill. MP2 adds those orbitals and the step to x2c-QZVPPall with diffuse functions, without extrapolating. Whatever the cluster leaves out, such as most of a molecule's binding by dispersion, stays the hybrid's. As a test of the cut, the change from r²SCAN+rVV10 to HSE06-D3(BJ) in the reaction energy differs by 0.01 eV between cluster and slab, or 1% of that value. In six other cases, ωB97M-V's values on a cluster lay a mean 0.07 eV (6%) from its values on the whole slab in our DFT code, mostly binding more, and 0.19 eV (25%) for one adsorption.", "zero_point_terms": "They are harmonic, from the vibrations of 12 atoms at and around the reacting bonds, with all the others held. Each is for r²SCAN+rVV10's own states, and needn't suit a method whose value is between others. None is given for a value whose free molecule isn't wholly among those atoms. DFT's are from central differences of 0.03 Å, which soften the turning of an X–H, so that a free H₂'s or HF's reads up to about 200i cm⁻¹. "}, "known_errors": ["This sort of step missed our check against measurements. Against 4 measured apparent activation energies, of silanes with silica's OH and of water with Al–CH₃, with zero-point terms added, r²SCAN+rVV10 was off by 0.27 eV on average (31% of their mean size), and too low in 2. On the same structures the error was 0.26 eV (30%) in HSE06-D3(BJ), 0.28 eV (33%) in rev-vdW-DF2, 0.48 eV (56%) in RPBE. Of 5 differences over 0.3 eV between those cases, r²SCAN+rVV10 had the right sign in 3, and was off by 0.45 eV (55%) on average. One reference was measured in supercritical CO₂, and one is our slope through two measured rates. No barrier of a metal precursor, or on a nitride, was checked. As a rough test of energies, one molecule's ligand exchanges in r²SCAN+rVV10 released this share of a whole cycle's measured heat, which includes the film's condensation: 72% for Al₂O₃. These checks, and any counts of repeated searches, are from calculations in our DFT code, another code. On our DFT code's structures for 81 cases, VASP's barriers and energies differed from that code's by a mean 0.016 eV in r²SCAN+rVV10 (1.4% of their mean size), by 0.009 eV or less in HSE06-D3(BJ) and RPBE (under 1%), and by 0.031 eV in rev-vdW-DF2 (3%). In the 38 quickest of 64 cases that were repeated whole, r²SCAN+rVV10's values differed by a median 0.013 eV (1%). But three of those searches ended with another path or site, and had values up to fourfold, or 1.5 eV, apart.", "In 97 random steps of this kind, searched with one potential, a second search with twice the tries found a path more than 0.1 eV lower, or one with no barrier, in 16, where barriers averaged 0.9 eV. Three slower ones hadn't ended, and neither search can find a mechanism that wasn't among its routes.", "In our DFT code, a finer k-mesh moved barriers and reaction energies by under 0.01 eV on average (under 1%), and by 0.17 eV at most.", "Energies are electronic ones, extrapolated to no smearing, with no zero-point, thermal or entropy terms and no spin–orbit coupling. They hold for this slab and coverage, and the slab's size wasn't varied for this case."], "doubts": ["Some of these results are doubtful; see the notes after them."], "reacting_bonds": {"site_and_mechanism": "at the grafted Si, with NMe₃ taking the proton", "bonds_to_form": ["Si112–O119"], "bonds_to_break": ["O119–H120", "Si112–Cl118"], "pairs_that_the_search_drew_together": ["H120–N123", "H120–Cl118"]}, "outcome": "One saddle was found on the path. The path's largest rise is from the path's end to the products apart.", "values": [{"quantity": "barrier, for a later part of the step", "definition": "The energy of the saddle less that of the path's start.", "eV": {"r²SCAN+rVV10": 0.01, "CCSD(T) on a cluster": 0.01, "HSE06-D3(BJ)": 0.01, "rev-vdW-DF2": 0.01, "RPBE": 0.0, "ωB97M-V on a cluster": 0.01}}, {"quantity": "saddle's energy from the gas, for a later part of the step", "definition": "The energy of the saddle less that of the reactants apart. It's negative where the saddle lies below the gas's level.", "eV": {"r²SCAN+rVV10": -2.01, "CCSD(T) on a cluster": -1.95, "HSE06-D3(BJ)": -1.95, "rev-vdW-DF2": -1.86, "RPBE": -0.79, "ωB97M-V on a cluster": -2.04}, "agreement": "The slab's 3 methods with dispersion agree on the sign, and span 0.15 eV, or 7% of r²SCAN+rVV10's value. RPBE, without dispersion, has the same sign as r²SCAN+rVV10."}, {"quantity": "reverse barrier, for a part of the step", "definition": "The energy of the saddle less that of the path's end.", "eV": {"r²SCAN+rVV10": 0.25, "CCSD(T) on a cluster": 0.25, "HSE06-D3(BJ)": 0.21, "rev-vdW-DF2": 0.23, "RPBE": 0.05, "ωB97M-V on a cluster": 0.23}}, {"quantity": "largest rise", "definition": "Each method's own largest rise from one state to a later one, between the reactants and the products, among the states that it calculated. In r²SCAN+rVV10 it's from the path's end to the products apart.", "eV": {"r²SCAN+rVV10": 1.34, "CCSD(T) on a cluster": 1.44, "HSE06-D3(BJ)": 1.37, "rev-vdW-DF2": 1.29, "RPBE": 0.18, "ωB97M-V on a cluster": 1.51}, "agreement": "The slab's 3 methods with dispersion span 0.08 eV, or 6% of r²SCAN+rVV10's value."}, {"quantity": "adsorption energy", "definition": "The energy of the adsorbed complex less that of the reactants apart. It's negative where the gas binds, before it reacts. Only places near the reacting sites were searched.", "eV": {"r²SCAN+rVV10": -1.52, "CCSD(T) on a cluster": -1.43, "HSE06-D3(BJ)": -1.47, "rev-vdW-DF2": -1.45, "RPBE": -0.63, "ωB97M-V on a cluster": -1.42}, "agreement": "The slab's 3 methods with dispersion agree on the sign, and span 0.07 eV, or 5% of r²SCAN+rVV10's value. RPBE, without dispersion, has the same sign as r²SCAN+rVV10."}, {"quantity": "reaction energy", "definition": "The energy of the products apart less that of the reactants apart. It's negative where the step releases energy. The surface after was relaxed from this path's end, and may not be in its lowest form.", "eV": {"r²SCAN+rVV10": -0.92, "CCSD(T) on a cluster": -0.76, "HSE06-D3(BJ)": -0.79, "rev-vdW-DF2": -0.8, "RPBE": -0.66, "ωB97M-V on a cluster": -0.75}, "agreement": "The slab's 3 methods with dispersion agree on the sign, and span 0.13 eV, or 14% of r²SCAN+rVV10's value. RPBE, without dispersion, has the same sign as r²SCAN+rVV10."}, {"quantity": "reaction energy to the lowest product found", "definition": "The same equation's energy, to the lowest product of a separate search over sites and conformers, which a learned potential proposed and DFT relaxed. No path to that product was calculated. This case's series take this value. Its route or site, before it relaxed: at the grafted Si, with NMe₃ taking the proton. In it Si112 is bonded to O105, O119, Cl118 and Si114; O119 is bonded to H121 and Si112.", "eV": {"r²SCAN+rVV10": -1.1, "HSE06-D3(BJ)": -0.96, "rev-vdW-DF2": -0.97, "RPBE": -0.65}, "agreement": "The slab's 3 methods with dispersion agree on the sign, and span 0.14 eV, or 13% of r²SCAN+rVV10's value. RPBE, without dispersion, has the same sign as r²SCAN+rVV10."}, {"quantity": "reaction energy before anything leaves", "definition": "The energy of the path's end less that of the reactants apart.", "eV": {"r²SCAN+rVV10": -2.25, "CCSD(T) on a cluster": -2.2, "HSE06-D3(BJ)": -2.16, "rev-vdW-DF2": -2.09, "RPBE": -0.84, "ωB97M-V on a cluster": -2.26}, "agreement": "The slab's 3 methods with dispersion agree on the sign, and span 0.16 eV, or 7% of r²SCAN+rVV10's value. RPBE, without dispersion, has the same sign as r²SCAN+rVV10."}, {"quantity": "desorption energy of what leaves", "definition": "The energy of the products apart less that of the path's end. It includes the surface's relaxation afterwards, and no barrier to it was searched for.", "eV": {"r²SCAN+rVV10": 1.34, "CCSD(T) on a cluster": 1.44, "HSE06-D3(BJ)": 1.37, "rev-vdW-DF2": 1.29, "RPBE": 0.18, "ωB97M-V on a cluster": 1.51}, "agreement": "The slab's 3 methods with dispersion agree on the sign, and span 0.08 eV, or 6% of r²SCAN+rVV10's value. RPBE, without dispersion, has the same sign as r²SCAN+rVV10."}], "notes": ["No rate is given, since the barrier or the vibrations that were calculated don't support one.", "HSE06-D3(BJ)'s exact exchange is on VASP's coarser grid (PRECFOCK = Fast). "], "states": {"about": "All of these are r²SCAN+rVV10's, unless a key names another method. An atom's number is its place in the cell, and a bonded neighbour is any atom within about 1.3 times the sum of the covalent radii, which at a saddle can be a mere contact. Energies count from the surface before the step, with any arriving gas far away. An imaginary wavenumber is from DFT's curvature along a direction that the optimiser's model gave, so its size is roughly a lower limit. Stiff vibrations are the harmonic ones above 1300 cm⁻¹, of the atoms around the reacting bonds alone. A slab's gap and edges are those of the whole thin slab at its k-points, surface states and underside included, so they aren't the material's own. Where a molecule has no bound empty level, its LUMO is a state of its box. The dipole is the whole cell's, and is positive where its positive end is on top. Bader's charges are from VASP's smooth valence density, in basins that critic2 found, and in tests lay up to 0.23 e from those of our DFT code (about 6% of Si's, and 10% of H's). Bader's charges are left out where their basins were doubtful, and on a slab with covalent bonds between like atoms, where their signs can mislead. Hirshfeld's are on another scale, and are usually several times smaller. ", "in_order": [{"state": "the surface before the step", "is": "a minimum", "lengths_Å": {"Si112–Cl118": 2.05}, "bonded_neighbours_Å": {"Si112": "O105 1.61, Cl117 2.03, Cl118 2.05, Si114 2.34", "Cl118": "Si112 2.05"}, "bader_charges_e": {"Si112": 2.3, "Cl118": -0.74}, "hirshfeld_charges_e": {"Si112": 0.33, "Cl118": -0.08}, "gap_eV": {"r²SCAN+rVV10": 6.01, "HSE06-D3(BJ)": 6.8}, "band_edges_from_the_vacuum_eV": {"r²SCAN+rVV10": {"highest_filled": -7.78, "lowest_empty": -1.76}, "HSE06-D3(BJ)": {"highest_filled": -8.32, "lowest_empty": -1.52}}, "dipole_e_Å": -0.11}, {"state": "the first arriving gas", "is": "a molecule of H₂O", "lengths_Å": {"O119–H120": 0.96}, "stiff_vibrations_per_cm": [1629, 3778, 3882], "bonded_neighbours_Å": {"O119": "H120 0.96, H121 0.96", "H120": "O119 0.96"}, "bader_charges_e": {"O119": -1.25, "H120": 0.62}, "hirshfeld_charges_e": {"O119": -0.31, "H120": 0.15}, "homo_lumo_gap_eV": {"r²SCAN+rVV10": 7.19, "HSE06-D3(BJ)": 7.95}}, {"state": "the second arriving gas", "is": "a molecule of C₃H₉N", "bonded_neighbours_Å": {"N123": "C125 1.45, C122 1.45, C124 1.45"}, "bader_charges_e": {"N123": -1.11}, "hirshfeld_charges_e": {"N123": -0.11}, "homo_lumo_gap_eV": {"r²SCAN+rVV10": 4.93, "HSE06-D3(BJ)": 5.36}}, {"state": "the adsorbed complex", "is": "a minimum off the path, the lowest that was found with the gas whole, which may lie at another site", "energy_eV": -1.52, "lengths_Å": {"O119–H120": 1.03, "H120–N123": 1.62, "O119–H110": 1.68, "O119–H101": 1.72}, "stiff_vibrations_per_cm": [1700, 2630, 3618], "bonded_neighbours_Å": {"H101": "O97 0.99", "H110": "O107 0.99", "O119": "H121 0.97, H120 1.03", "H120": "O119 1.03", "N123": "C124 1.46, C122 1.46, C125 1.46"}, "bader_charges_e": {"H101": 0.7, "H110": 0.7, "O119": -1.36, "H120": 0.65, "N123": -1.14, "sum over the atoms from the gas": 0.06}, "hirshfeld_charges_e": {"H101": 0.11, "H110": 0.1, "O119": -0.23, "H120": 0.1, "N123": -0.05}, "gap_eV": {"r²SCAN+rVV10": 4.69, "HSE06-D3(BJ)": 5.64}, "dipole_e_Å": 0.49}, {"state": "the path's start", "is": "a minimum", "energy_eV": -2.01, "lengths_Å": {"Si112–O119": 1.68, "O119–H120": 3.41, "Si112–Cl118": 2.37, "H120–N123": 1.05, "H120–Cl118": 3.66}, "stiff_vibrations_per_cm": [1483, 1521, 2975, 3699], "bonded_neighbours_Å": {"Si112": "O105 1.62, O119 1.68, Cl117 2.22, Cl118 2.37, Si114 2.36", "Cl118": "Si112 2.37", "O119": "H121 0.97, Si112 1.68", "H120": "N123 1.05", "N123": "H120 1.05, C122 1.49, C125 1.49, C124 1.49"}, "bader_charges_e": {"Si112": 2.56, "Cl118": -0.75, "O119": -1.45, "H120": 0.56, "N123": -1.17, "sum over the atoms from the gas": 0.12}, "hirshfeld_charges_e": {"Si112": 0.35, "Cl118": -0.2, "O119": -0.27, "H120": 0.11, "N123": 0.05}, "gap_eV": {"r²SCAN+rVV10": 5.13, "HSE06-D3(BJ)": 5.84}, "dipole_e_Å": 0.05}, {"state": "the saddle", "is": "a saddle", "energy_eV": -2.01, "lengths_Å": {"Si112–O119": 1.67, "O119–H120": 3.4, "Si112–Cl118": 2.41, "H120–N123": 1.05, "H120–Cl118": 3.62}, "angles_deg": {"H120–O119–Si112": 129, "Cl118–Si112–O119": 83}, "stiff_vibrations_per_cm": [1487, 1525, 2964, 3696], "bonded_neighbours_Å": {"Si112": "O105 1.62, O119 1.67, Cl117 2.21, Cl118 2.41, Si114 2.35", "Cl118": "Si112 2.41", "O119": "H121 0.97, Si112 1.67", "H120": "N123 1.05", "N123": "H120 1.05, C122 1.49, C125 1.49, C124 1.49"}, "hirshfeld_charges_e": {"Si112": 0.35, "Cl118": -0.21, "O119": -0.28, "H120": 0.11, "N123": 0.05}, "gap_eV": {"r²SCAN+rVV10": 5.18, "HSE06-D3(BJ)": 5.88}, "dipole_e_Å": 0.03}, {"state": "the path's end", "is": "a minimum", "energy_eV": -2.25, "lengths_Å": {"Si112–O119": 1.63, "O119–H120": 4.53, "Si112–Cl118": 3.1, "H120–N123": 1.06, "H120–Cl118": 3.34}, "stiff_vibrations_per_cm": [1507, 1549, 2824, 3811], "bonded_neighbours_Å": {"Si112": "O105 1.61, O119 1.63, Cl117 2.09, Si114 2.35", "Cl118": "none", "O119": "H121 0.96, Si112 1.63", "H120": "N123 1.06", "N123": "H120 1.06, C122 1.49, C124 1.49, C125 1.49"}, "bader_charges_e": {"Si112": 2.54, "Cl118": -0.73, "O119": -1.42, "H120": 0.56, "N123": -1.15}, "hirshfeld_charges_e": {"Si112": 0.38, "Cl118": -0.27, "O119": -0.29, "H120": 0.11, "N123": 0.04}, "gap_eV": {"r²SCAN+rVV10": 5.36, "HSE06-D3(BJ)": 6.1}, "dipole_e_Å": 0.3}, {"state": "the surface after the step", "is": "a minimum", "lengths_Å": {"Si112–O119": 1.64}, "stiff_vibrations_per_cm": [3833], "bonded_neighbours_Å": {"Si112": "O105 1.60, O119 1.64, Cl117 2.03, Si114 2.33", "O119": "H121 0.96, Si112 1.64"}, "bader_charges_e": {"Si112": 2.56, "O119": -1.46}, "hirshfeld_charges_e": {"Si112": 0.39, "O119": -0.26}, "gap_eV": {"r²SCAN+rVV10": 6.04, "HSE06-D3(BJ)": 6.81}, "band_edges_from_the_vacuum_eV": {"r²SCAN+rVV10": {"highest_filled": -7.61, "lowest_empty": -1.57}, "HSE06-D3(BJ)": {"highest_filled": -8.19, "lowest_empty": -1.38}}, "dipole_e_Å": 0.26}, {"state": "the leaving gas", "is": "a molecule of C₃H₁₀NCl", "lengths_Å": {"H120–N123": 1.2, "H120–Cl118": 1.62}, "stiff_vibrations_per_cm": [1420, 1422], "bonded_neighbours_Å": {"Cl118": "H120 1.62", "H120": "N123 1.20, Cl118 1.62", "N123": "H120 1.20, C124 1.47, C122 1.47, C125 1.47"}, "bader_charges_e": {"Cl118": -0.73, "H120": 0.48, "N123": -1.14}, "hirshfeld_charges_e": {"Cl118": -0.46, "H120": 0.05, "N123": 0.01}, "homo_lumo_gap_eV": {"r²SCAN+rVV10": 5.31, "HSE06-D3(BJ)": 5.59}}]}, "structures": {"about": "Positions in Å of the reacting groups and the atoms that hold them, with the vacuum along +z. The slab is periodic in its plane, so two bonded atoms may be printed a cell apart. The minima and saddles are r²SCAN+rVV10's.", "the path's start": "O105 4.94 11.63 14.19; Si112 4.52 11.34 15.73; Si114 5.63 12.87 17.13; Cl117 6.01 9.73 16.12; Cl118 2.81 12.96 15.89; O119 3.24 10.25 15.75; H120 -0.06 10.83 15.10; H121 3.58 9.35 15.64; C122 0.08 10.81 17.15; N123 -0.69 10.57 15.89; C124 -1.00 9.12 15.71; C125 -1.92 11.40 15.84; H126 1.00 10.23 17.11; H127 0.33 11.86 17.21; H128 -0.54 10.51 17.99; H129 -1.65 8.80 16.52; H130 -0.07 8.56 15.72; H131 -1.51 8.99 14.75; H132 -2.56 11.14 16.69; H133 -2.45 11.20 14.91; H134 -1.64 12.45 15.89", "the saddle": "O105 4.93 11.64 14.19; Si112 4.54 11.30 15.72; Si114 5.54 12.89 17.14; Cl117 6.10 9.76 16.09; Cl118 2.73 12.87 15.90; O119 3.30 10.18 15.75; H120 -0.01 10.64 15.12; H121 3.65 9.29 15.59; C122 0.19 10.45 17.15; N123 -0.61 10.30 15.91; C124 -0.90 8.87 15.61; C125 -1.85 11.12 15.95; H126 1.12 9.88 17.04; H127 0.44 11.50 17.29; H128 -0.40 10.07 17.99; H129 -1.50 8.46 16.42; H130 0.04 8.33 15.52; H131 -1.46 8.81 14.67; H132 -2.47 10.77 16.78; H133 -2.39 11.00 15.02; H134 -1.57 12.16 16.10", "the path's end": "O105 4.91 11.57 14.19; Si112 5.34 11.74 15.74; Si114 5.57 13.99 16.37; Cl117 7.29 10.98 15.85; Cl118 2.46 12.85 15.83; O119 4.50 10.77 16.74; H120 0.31 10.42 15.08; H121 5.05 10.09 17.16; C122 0.57 10.01 17.08; N123 -0.31 10.12 15.89; C124 -0.94 8.82 15.53; C125 -1.31 11.21 16.04; H126 1.31 9.23 16.89; H127 1.09 10.96 17.22; H128 -0.04 9.75 17.94; H129 -1.61 8.53 16.34; H130 -0.16 8.08 15.40; H131 -1.51 8.95 14.61; H132 -1.97 10.98 16.88; H133 -1.90 11.28 15.12; H134 -0.77 12.15 16.21"}, "notes_on_the_results": {"doubts": ["At the path's start O119–H120 parted already. No saddle was located for that, and one may lie higher.", "The barrier counts from the path's start, in which a bond has already changed, and which lies 0.50 eV below the whole adsorbed gas."]}, "run_times": ["search for the lowest product with the learned potential PET-MAD and D3(BJ), 2 runs (120 to 134 atoms): 345 to 562 s each on 16 vCPUs (AMD EPYC, Intel Xeon).", "first guesses at the step's saddles with the learned potential PET-MAD and D3(BJ), 2 runs (120 to 134 atoms): 309 to 464 s each on 16 vCPUs (AMD EPYC).", "relaxations with a learned potential, and not DFT, 3 runs (118 to 134 atoms): 37 to 78 s each on one shared H100.", "checks of the proposed structures with the learned potential PET-MAD and D3(BJ), 3 runs (120 to 134 atoms): 36 to 424 s each on 8 vCPUs (AMD EPYC, Intel Xeon).", "search for the step's paths with the learned potential PET-MAD and D3(BJ) (134 atoms): 5,525 s on 16 vCPUs (AMD EPYC).", "searches for saddles and their ends with a learned potential, and not DFT, 3 runs (134 atoms): 58 to 426 s each on one shared H100.", "single points of a molecule or a capped cluster in HSE06-D3(BJ), ωB97M-V, r²SCAN+rVV10, in a triple-zeta basis, in PySCF, 9 runs (3 to 25 atoms): 15 to 360 s each on 8 vCPUs (AMD EPYC, Intel Xeon).", "CCSD(T) of a molecule or a capped cluster in a triple-zeta basis, with MP2 in a quadruple-zeta one, in PySCF, 5 runs (3 to 15 atoms): 9 to 124 s each on 8 vCPUs (AMD EPYC, Intel Xeon).", "CCSD(T) of a molecule or a capped cluster in a triple-zeta basis, with MP2 in a quadruple-zeta one, in PySCF, 4 runs (25 atoms): 1,528 to 2,442 s each on 16 vCPUs (AMD EPYC, Intel Xeon)."]}